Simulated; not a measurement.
{"formula": "Ba2NiOsO6", "space_group": "P-3m1", "property": "Mössbauer parameters", "of": {"nucleus": "189Os"}, "method": {"name": "r²SCAN", "program": "dft", "known_error": "These runs use the DFT code's usual PAW data, as the ground state did."}, "notes": ["The parameters are for atoms at rest. Velocities are for the γ ray of 36.2 keV. They are calculated without the U, on the structure and in the magnetic order that r²SCAN+U gave. The coupling is eQVzz, for the ground level's tabulated quadrupole moment Q of +860 mb (Stone, IAEA, INDC(NDS)-0833, 2021). A site's number counts its element's sites in the structure's order.", "The hyperfine field rests on the calculated magnetic order, leaves out its orbital and dipolar parts, which can be as large, and isn't given as a value. It has hardly been tested at this nucleus, and may be several times off.", "The isomer shift is against a source of ¹⁸⁹Ir, from the density at the nucleus by a straight line that is fitted to the measured shifts of 5 sites. So few sites, none of them in an alloy, make the known error itself unsure, and three of them are complex ions, which we calculated in salts of our own choice. We haven't compared this nucleus's calculated couplings with measured ones.", "Spin–orbit coupling is left out, which can move the gradients at and beside Os. In our tests it moved some heavy elements' by next to nothing, and Bi's in Bi₂Se₃ by over half.", "The gradients are those of the magnetic state, whose order, uneven filling of the orbitals or slight distortion can give a site a gradient or an asymmetry that the structure's symmetry forbids.", "The gradient at Os depends on how its open d shell is filled, which spin–orbit coupling, left out here, can change. In our tests on four salts of Fe with nearly degenerate d orbitals, the splittings were mostly 1.6 to 3 times too large.", "The remaining notes are on the crystal's structure and ground state.", "The magnetic orders were compared without spin–orbit coupling, which is strong on Os, and can change which is lowest.", "r²SCAN+U can choose the wrong magnetic order, or give one to a crystal that really has none."], "caution": "The crystal's structure or ground state is in some doubt; see the notes after the results.", "structure": {"cell": {"a": 5.742, "c": 14.095}, "sites": [["Ba", "2c", 0, 0, 0.2489], ["Ba", "2d", "1/3", "2/3", 0.0901], ["Ba", "2d", "1/3", "2/3", 0.4032], ["Ni", "1a", 0, 0, 0], ["Ni", "2d", "1/3", "2/3", 0.6516], ["Os", "1b", 0, 0, 0.5], ["Os", "2d", "1/3", "2/3", 0.8417], ["O", "6i", 0.1588, 0.8412, 0.5772], ["O", "6i", 0.1722, 0.8278, 0.9166], ["O", "6i", 0.5145, 0.4855, 0.2449]], "relaxed_in": "r²SCAN+U (U = 2.4 eV on Ni)", "starting_structure": "a measured one from the Crystallography Open Database"}, "values": {"sites": {"Os1": {"isomer_shift_mm_per_s": -0.82, "quadrupole_coupling_mm_per_s": -10.87, "Vzz_1e21_V_per_m2": -15.3, "asymmetry": 0, "Vzz_axis": "along c", "contact_hyperfine_field_T": null}, "Os2": {"isomer_shift_mm_per_s": -0.76, "quadrupole_coupling_mm_per_s": -2.26, "Vzz_1e21_V_per_m2": -3.17, "asymmetry": 0, "Vzz_axis": "along c", "contact_hyperfine_field_T": null}}, "mean_isomer_shift_mm_per_s": -0.78}, "ground_state": {"method": "r²SCAN+U", "program": "dft", "energy_above_hull_meV_per_atom": 0, "magnetic_order": "ferrimagnetic", "kind_of_order_is_decided_in_this_method": false}, "notes_on_the_results": {"notes": ["At Os1 the calculation gives a contact hyperfine field of size 25.0 T.", "At Os2 the calculation gives a contact hyperfine field of size 52.2 T.", "By Löwdin's projections in the DFT code, Os1's d orbitals hold 5.62 electrons, and dxy + dx²−y² − (dxz + dyz)/2 − dz² is −0.20, with z along the axis of Vzz; Os2's d orbitals hold 5.68 electrons, and dxy + dx²−y² − (dxz + dyz)/2 − dz² is +0.01, with z along the axis of Vzz. These counts move charge from anions to cations, so they compare only between sites with like neighbours, and to about 0.03 electron. A positive imbalance makes Vzz more positive, but uneven p orbitals, which aren't counted, often outweigh it.", "The remaining notes are on the crystal's structure and ground state.", "The magnetic order is undecided, since the lowest states are too close to rank with confidence.", "The Os ions lie on a symmetry axis and, by a rough count from the net moment, may have their d level partly filled. Uniform strains that split it led to no clearly lower state, but no run started from a Jahn–Teller distortion that alternates from ion to ion. So r²SCAN+U could have missed a gap that needs such a distortion, or an order of the orbitals or charges.", "The electrons with a U may settle in several states, and this is the lowest that a search found in this cell.", "The ground state's Fermi level lies about 0.2 eV below a gap of about 0.5 eV, with 3 holes between them for every 30 atoms.", "The crystal comes out as a metal with its U, which suits insulators: a U favours moments, and an order of charges or orbitals that would open a gap can be missed."]}, "run_times": {"this_property": ["r²SCAN single point with electric field gradients (30 atoms, 243 k-points, spin-polarised): 53 s on 16 vCPUs (Intel Xeon).", "r²SCAN single point with electric field gradients on a coarser k-mesh as a check (30 atoms, 144 k-points, spin-polarised): 3.1 min on 4 vCPUs (Intel Xeon).", "r²SCAN single point (30 atoms, 36 k-points, spin-polarised): 72 s on 4 vCPUs (AMD EPYC).", "r²SCAN single point, 2 runs (30 atoms, 243 k-points, spin-polarised): 73 to 78 s each on 16 vCPUs (AMD EPYC).", "Together these used 71 vCPU-minutes."]}}